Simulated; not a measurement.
{"formula": "MgZn10In", "space_group": "Pmmm", "property": "electric field gradients and quadrupole couplings", "method": {"name": "r²SCAN", "program": "dft", "known_error": "In our tests on 74 crystals, 83 quadrupole couplings of various elements lay typically 10% from the measured ones, and within 25% four times in five, though small ones can be far off."}, "notes": ["The gradients are for atoms at rest. Vzz is the tensor's principal value of largest size. A coupling is the size of eQVzz/h, for the isotope's tabulated quadrupole moment Q (Stone, IAEA, INDC(NDS)-0833, 2021). A site's number counts its element's sites in the structure's order.", "Spin–orbit coupling is left out, which can move the gradients at and beside In. In our tests it moved some heavy elements' by next to nothing, and Bi's in Bi₂Se₃ by over half."], "caution": "Some of these results are doubtful; see the notes after them.", "values": {"sites": {"Mg": {"Vzz_1e21_V_per_m2": 0.63, "asymmetry": 0.15, "isotope": "25Mg", "quadrupole_coupling_size_MHz": 3.02, "highest_NQR_line_MHz": 0.903}, "Zn1": {"Vzz_1e21_V_per_m2": 4.93, "asymmetry": 0.11, "isotope": "67Zn", "quadrupole_coupling_size_MHz": 14.5, "highest_NQR_line_MHz": 4.35}, "Zn2": {"Vzz_1e21_V_per_m2": 2.34, "asymmetry": 0.21, "isotope": "67Zn", "quadrupole_coupling_size_MHz": 6.89, "highest_NQR_line_MHz": 2.05}, "Zn3": {"Vzz_1e21_V_per_m2": -3.58, "asymmetry": 0.27, "isotope": "67Zn", "quadrupole_coupling_size_MHz": 10.6, "highest_NQR_line_MHz": 3.13}, "Zn4": {"Vzz_1e21_V_per_m2": -3.4, "asymmetry": 0.43, "isotope": "67Zn", "quadrupole_coupling_size_MHz": 10.0, "highest_NQR_line_MHz": 2.91}, "Zn5": {"Vzz_1e21_V_per_m2": 3.51, "asymmetry": 0.08, "isotope": "67Zn", "quadrupole_coupling_size_MHz": 10.4, "highest_NQR_line_MHz": 3.11}, "In": {"Vzz_1e21_V_per_m2": 4.74, "asymmetry": 0.12, "Vzz_axis": "along a", "isotope": "115In", "quadrupole_coupling_size_MHz": 88.4, "highest_NQR_line_MHz": 14.7}}}, "structure": {"cell": {"a": 4.229, "b": 5.184, "c": 9.007}, "sites": [["Mg", "1a", 0, 0, 0], ["Zn", "1d", 0.5, 0, 0.5], ["Zn", "1f", 0.5, 0.5, 0], ["Zn", "2q", 0, 0, 0.3303], ["Zn", "2r", 0, 0.5, 0.1651], ["Zn", "4v", 0.5, 0.2437, 0.2406], ["In", "1g", 0, 0.5, 0.5]], "relaxed_in": "r²SCAN", "starting_structure": "a calculated one from the Alexandria database"}, "ground_state": {"method": "r²SCAN", "program": "dft", "energy_above_hull_meV_per_atom": 80, "magnetic_order": "none"}, "notes_on_the_results": {"notes": ["At In, a coarser mesh of k-points changes the gradient by 5%.", "By Löwdin's projections, In's p orbital along the axis of Vzz holds 0.90 electrons, and the two across it 1.02 each on average. These counts move charge from anions to cations, so they compare only between sites with like neighbours, and to about 0.03 electron. In our tests an imbalance of under 0.2 electron followed the gradient poorly.", "At Mg, Zn1, Zn2, Zn3, Zn4 and Zn5, a coarser mesh of k-points may change the gradient by up to a quarter, or by 0.04 × 10²¹ V/m² where it is small."]}, "run_times": {"this_property": ["r²SCAN single point with electric field gradients (12 atoms, 936 k-points): 15 s on 16 vCPUs (AMD EPYC).", "r²SCAN single point with electric field gradients (12 atoms, 448 k-points): 37 s on 4 vCPUs (AMD EPYC).", "r²SCAN single point (12 atoms, 448 k-points): 51 s on 4 vCPUs (AMD EPYC).", "Together these used 9.9 vCPU-minutes."]}}